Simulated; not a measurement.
{"property": "core-level binding energies and their shifts (XPS)", "surface": "bare α-Al₂O₃(0001)", "species": "What this step leaves on the surface.", "step": "Dissociative adsorption, on bare α-Al₂O₃(0001): SiMe₃(NMe₂) dissociates at its bond to NMe₂", "equation": "SiMe₃(NMe₂) → SiMe₃* + NMe₂*", "notation": "A star marks what is bound to the surface. Me is methyl and NMe₂ is dimethylamido.", "molecules": ["SiMe₃(NMe₂), (dimethylamino)trimethylsilane (DMATMS)"], "structure_from": "r²SCAN+rVV10 in our DFT code relaxed it, after a search with a learned potential. In that functional the step's energy is -1.40 eV, where a negative one is downhill. That doesn't show that the step occurs, and the product may have lower forms.", "series": ["Core levels after a step on several surfaces: SiMe₃(NMe₂) dissociates at its bond to NMe₂, changing the surface", "Core levels after a step on bare α-Al₂O₃(0001): SiMe₃L dissociates at its bond to L, changing the ligand L", "Core levels after a step on bare α-Al₂O₃(0001): a precursor of Si dissociates at its bond to NMe₂, changing the rest of the precursor"], "slab": "The slab was cut from the bulk crystal, with 4 Al–O₃–Al layers, of which the lowest is held. Its back is bare and relaxed. Here its cell has 56 Al, 84 O, Si, 5 C, 15 H and N in all, on 1.37 nm², which makes 0.73 of the added species per nm².", "definition": "A binding energy is the energy that takes one electron out of that atom's core shell, with the other electrons relaxed and the nuclei held, as in the main line of an X-ray photoelectron spectrum (XPS). It counts from the clean face's vacuum level, with the substrate's own lines held where they are on the clean face, as spectra are aligned in practice. A measured spectrum counts from the sample's Fermi level, and so lies several eV lower, so it's the distances between the lines here, the substrate's included, that compare with one. A shift is this line less the other, so that a positive one is a higher binding energy. Its initial-state part is the change in the depth of the shell's Kohn–Sham level without a hole, and its final-state part is the rest, which is negative where the hole is better screened. Satellites, multiplets and vibrations are left out.", "method": "Plane-wave PAW DFT in VASP 6.6.1, in r²SCAN, HSE06 and PBEsol, all on that one structure, with a cutoff of 450 eV, real-space projectors, Gaussian smearing of 0.05 eV, the Γ point, and the Coulomb kernel cut off across the vacuum. The PAW files are Al_GW, O, Si_GW, C, H and N_GW. Each energy is the difference of two self-consistent total energies, with and without the hole (ΔSCF). The hole is spherical and has no spin, and the rest of the core is frozen. The runs have no spin. The electron leaves the slab. Our own classical correction turns the thin slab, with a hole in every cell, into a thick solid with one hole. It treats the hole as a charge in a layered dielectric (after Komsa and Pasquarello, Phys. Rev. Lett. 110, 095505, 2013), whose permittivity is the slab's own answer to a field in r²SCAN. With a hole the bands' fillings are held, with few or no empty bands, so VASP's warnings of too few bands and of their order are expected. The energy is minimised until a step gains under 3 meV, or for at most 16 steps (twice, if those still gain over 30), in PBEsol from the ground state's orbitals, and then in each other functional from the last one's. That aims at the state which grows out of the ground state, though where the hole pulls an empty level down, electrons can drift into it. Charges are Bader's, from critic2, and count the hole's own. They're only a rough guide to a shift, since a hole makes its atom's basin swell, and the border between two atoms of one element moves easily. So a species' gain of Bader electrons overstates what the hole draws from the slab, most of all where its atom is bonded to the surface. A bond here is a distance within about 0.4 Å of the sum of two covalent radii. For H that is 0.3 Å, so a line's fragment may be named without an H that bridges to the surface.", "scale": "The calculation gives only differences, so each functional is made to match one measured line of each element, which no shift depends on: Si 2p3/2 at 107.1 eV in SiH4 gas (our estimate from the 107.3 eV that Ozaki et al., 2016 give for Si 2p, which we take for the doublet's centre); N 1s at 405.52 eV in NH3 gas (as given by Jana and Herbert, 2023); C 1s at 290.84 eV in CH4 gas (as given by Wang and Chong, 2025); O 1s at 539.9 eV in H2O gas (as given by Ozaki et al., 2016); Al 2p3/2 at 72.7 eV from the Fermi level in aluminium (as given by Preobrajenski et al., 2021), with HSE06 made to match r²SCAN on AlCl3 gas instead. ", "known_errors": "Our lab check was on OH, water and small molecules on oxides, half of them on TiO₂. r²SCAN missed 14 measured shifts between two lines of one element in one sample by 0.30 eV on average, or 11% of their mean size (HSE06 by 0.31 eV and PBEsol by 0.29 eV), and by 1.1 at most, and had the right sign in 14 of the 14 of 0.2 eV or more. It missed 4 distances between lines of unlike elements by 0.34 eV on average, or 0.16% (HSE06 by 0.26 eV and PBEsol by 0.53 eV), and by 0.5 at most. That met our own marks. It had no case like this one, with such a species on this sort of substrate, so these values' errors may be larger. The scale of Al is set in a metallic crystal, and carries over to other materials less well. On such scales r²SCAN's binding energies of gases were off from measurements by -0.1 to +0.1 eV for Sn, -1.2 to -0.3 eV for Ti, -1.1 to -0.3 eV for Cr, +0.3 to +0.4 eV for Fe and +0.2 to +0.9 eV for Co (at most 0.3%), and no other element was tested. A distance between such a line and another element's has that error too, and shifts between like compounds should be surer. On the molecules by which we chose the PAW files, r²SCAN's shifts differed on average from those of all-electron PySCF, whose whole core relaxes, by 0.18 eV for Si (7%; 6 molecules; 0.11 eV in the final-state part alone), 0.04 eV for N (1%; 8 molecules; 0.02 eV in the final-state part alone), 0.05 eV for C (1%; 10 molecules; 0.03 eV in the final-state part alone), 0.03 eV for O (2%; 8 molecules; 0.05 eV in the final-state part alone) and 0.15 eV for Al (6%; 6 molecules; 0.09 eV in the final-state part alone). In tests on a few insulators and semiconductors, a line moved by 0.03 eV on average and 0.16 at most with the holes twice as far apart, at the same coverage (21 holes, in PBEsol); by 0.03 eV on average and 0.10 at most with a thicker slab (9 holes, in PBEsol); by 0.01 eV on average and 0.08 at most with a finer k-mesh (15 holes, in PBEsol); by 0.03 eV on average and 0.13 at most with a cutoff of 600 eV and exact projectors (9 holes, in r²SCAN). Between our thin slabs of one compound, the distance of the substrate's own lines from each other varies by up to about 0.4 eV (0.7 in SrTiO₃). No shift of a surface species from a free molecule was checked against measurements, and such a one also has the error of the face's vacuum level. The lines are for this coverage, and include the field of the species in the other cells. In three PBEsol tests outside metals, a quarter of the coverage moved a line by 0.14 to 0.37 eV, or 14 to 27% of the species' change to the vacuum level. A line also depends on its structure: bonds 0.02 Å shorter moved one molecule's Hf 4f by 0.22 eV.", "doubts_on_the_structure": ["Each line's atom is described by its bonds in the structure that was used."], "substrate": {"about": "Its own lines are of a hole on one atom near the clean slab's middle, which is only 3 Å under its outermost atoms, moved by their initial-state shifts to the mean of that element's atoms there.", "binding_energy_eV": {"Al 2p3/2": {"r²SCAN": 78.69, "HSE06": 78.57, "PBEsol": 78.47}, "O 1s": {"r²SCAN": 535.34, "HSE06": 535.24, "PBEsol": 535.46}}, "electronic_permittivity_in_the_slab's_middle_in_r²SCAN": 3.2, "change_of_the_vacuum_level_from_the_clean_face's_in_r²SCAN_eV": 0.52}, "lines": [{"line": "Si 2p3/2", "atom": "Si1", "which_is": "Si in C3H9Si, bonded to 3 C, and to O of the surface", "atoms_like_it_with_itself": 1, "bond_lengths_ang": {"C": [1.86, 1.86, 1.86], "surface O": [1.77]}, "height_over_the_clean_face's_outermost_heavy_atom_ang": 1.8, "binding_energy_eV": {"r²SCAN": 105.38, "HSE06": 105.39, "PBEsol": 105.37}, "shifts": [{"from": "free SiMe3(NMe2)'s Si bonded to N and 3 C", "eV": {"r²SCAN": -0.47, "HSE06": -0.49, "PBEsol": -0.49}, "initial-state_part_in_r²SCAN_eV": 0.37, "final-state_part_in_r²SCAN_eV": -0.84}], "in_r²SCAN": {"bader_charge_without_and_with_the_hole_e": [2.86, 2.05], "species'_gain_of_bader_electrons_with_the_hole": 0.24, "correction_for_the_hole's_images_already_included_eV": 2.49}}, {"line": "N 1s", "atom": "N2", "which_is": "N in C2H6N, bonded to 2 C, and to Al of the surface", "atoms_like_it_with_itself": 1, "bond_lengths_ang": {"C": [1.44, 1.45], "surface Al": [1.82]}, "height_over_the_clean_face's_outermost_heavy_atom_ang": 2.3, "binding_energy_eV": {"r²SCAN": 401.35, "HSE06": 401.35, "PBEsol": 401.57}, "shifts": [{"from": "free SiMe3(NMe2)'s N bonded to 2 C and Si", "eV": {"r²SCAN": -2.39, "HSE06": -2.41, "PBEsol": -2.31}, "initial-state_part_in_r²SCAN_eV": -1.54, "final-state_part_in_r²SCAN_eV": -0.85}], "in_r²SCAN": {"bader_charge_without_and_with_the_hole_e": [-1.46, -1.29], "species'_gain_of_bader_electrons_with_the_hole": 0.13, "correction_for_the_hole's_images_already_included_eV": 2.54}}, {"line": "C 1s", "atom": "C3", "which_is": "C in C3H9Si, bonded to 3 H and Si", "atoms_like_it_with_itself": 3, "bond_lengths_ang": {"H": [1.09, 1.09, 1.09], "Si": [1.86]}, "height_over_the_clean_face's_outermost_heavy_atom_ang": 2.5, "binding_energy_eV": {"r²SCAN": 288.17, "HSE06": 288.17, "PBEsol": 288.24}, "shifts": [{"from": "free SiMe3(NMe2)'s C bonded to 3 H and Si", "eV": {"r²SCAN": -1.51, "HSE06": -1.52, "PBEsol": -1.5}, "initial-state_part_in_r²SCAN_eV": -0.5, "final-state_part_in_r²SCAN_eV": -1.01}], "in_r²SCAN": {"bader_charge_without_and_with_the_hole_e": [-0.74, -1.43], "species'_gain_of_bader_electrons_with_the_hole": 0.1, "range_of_the_like_atoms'_initial-state_shifts_from_this_one_eV": [-0.23, 0.03], "correction_for_the_hole's_images_already_included_eV": 2.53}}, {"line": "C 1s", "atom": "C4", "which_is": "C in C2H6N, bonded to 3 H and N", "atoms_like_it_with_itself": 2, "bond_lengths_ang": {"H": [1.09, 1.1, 1.11], "N": [1.45]}, "height_over_the_clean_face's_outermost_heavy_atom_ang": 3.0, "binding_energy_eV": {"r²SCAN": 289.28, "HSE06": 289.28, "PBEsol": 289.31}, "shifts": [{"from": "free SiMe3(NMe2)'s C bonded to 3 H and N", "eV": {"r²SCAN": -1.88, "HSE06": -1.89, "PBEsol": -1.83}, "initial-state_part_in_r²SCAN_eV": -1.01, "final-state_part_in_r²SCAN_eV": -0.87}], "in_r²SCAN": {"bader_charge_without_and_with_the_hole_e": [0.38, -0.75], "species'_gain_of_bader_electrons_with_the_hole": 0.09, "correction_for_the_hole's_images_already_included_eV": 2.6}}, {"line": "O 1s", "atom": "O5", "which_is": "surface O bonded to 3 Al, and to Si of the species", "atoms_like_it_with_itself": 1, "bond_lengths_ang": {"Al": [1.83, 1.92, 2.17], "species Si": [1.77]}, "height_over_the_clean_face's_outermost_heavy_atom_ang": 0.1, "binding_energy_eV": {"r²SCAN": 536.57, "HSE06": 536.48, "PBEsol": 536.63}, "shifts": [{"from": "the substrate's own line", "eV": {"r²SCAN": 1.23, "HSE06": 1.24, "PBEsol": 1.17}, "initial-state_part_in_r²SCAN_eV": 1.14, "final-state_part_in_r²SCAN_eV": 0.09}], "in_r²SCAN": {"bader_charge_without_and_with_the_hole_e": [-1.68, -0.98], "correction_for_the_hole's_images_already_included_eV": 2.29}}, {"line": "Al 2p3/2", "atom": "Al6", "which_is": "surface Al bonded to 3 O, and to N of the species", "atoms_like_it_with_itself": 1, "bond_lengths_ang": {"O": [1.75, 1.77, 1.78], "species N": [1.82]}, "height_over_the_clean_face's_outermost_heavy_atom_ang": 0.5, "binding_energy_eV": {"r²SCAN": 77.1, "HSE06": 77.02, "PBEsol": 77.05}, "shifts": [{"from": "the substrate's own line", "eV": {"r²SCAN": -1.59, "HSE06": -1.55, "PBEsol": -1.43}, "initial-state_part_in_r²SCAN_eV": -1.85, "final-state_part_in_r²SCAN_eV": 0.26}], "in_r²SCAN": {"bader_charge_without_and_with_the_hole_e": [2.47, 2.93], "correction_for_the_hole's_images_already_included_eV": 2.33}}, {"line": "O 1s", "atom": "O7", "which_is": "surface O bonded to 5 Al", "atoms_like_it_with_itself": 3, "bond_lengths_ang": {"Al": [1.88, 1.93, 2.0, 2.11, 2.19]}, "height_over_the_clean_face's_outermost_heavy_atom_ang": -2.2, "binding_energy_eV": {"r²SCAN": 535.79, "HSE06": 535.69, "PBEsol": 535.9}, "shifts": [{"from": "the substrate's own line", "eV": {"r²SCAN": 0.45, "HSE06": 0.45, "PBEsol": 0.44}, "initial-state_part_in_r²SCAN_eV": 0.54, "final-state_part_in_r²SCAN_eV": -0.09}], "in_r²SCAN": {"bader_charge_without_and_with_the_hole_e": [-1.7, -0.99], "range_of_the_like_atoms'_initial-state_shifts_from_this_one_eV": [-0.14, 0.03], "correction_for_the_hole's_images_already_included_eV": 2.13}}, {"line": "Al 2p3/2", "atom": "Al8", "which_is": "surface Al bonded to 6 O", "atoms_like_it_with_itself": 1, "bond_lengths_ang": {"O": [1.73, 1.73, 1.83, 2.1, 2.11, 2.12]}, "height_over_the_clean_face's_outermost_heavy_atom_ang": -0.7, "binding_energy_eV": {"r²SCAN": 78.56, "HSE06": 78.46, "PBEsol": 78.36}, "shifts": [{"from": "the substrate's own line", "eV": {"r²SCAN": -0.13, "HSE06": -0.11, "PBEsol": -0.11}, "initial-state_part_in_r²SCAN_eV": -0.21, "final-state_part_in_r²SCAN_eV": 0.08}], "in_r²SCAN": {"bader_charge_without_and_with_the_hole_e": [2.49, 2.92], "correction_for_the_hole's_images_already_included_eV": 2.2}}], "agreement_of_the_functionals": {"shifts_whose_sign_they_agree_on": 8, "shifts_whose_sign_they_disagree_on": 0, "their_mean_span": "0.06 eV, or 5% of the shifts' mean size"}, "clean_face's_top_atoms'_binding_energies_in_r²SCAN_eV": ["Al bonded to 3 O, 0.0 Å deep: 79.04", "O bonded to 3 Al, 0.1 Å deep: 535.48", "Al bonded to 6 O, 1.0 Å deep: 78.19", "Al bonded to 6 O, 1.3 Å deep: 78.65"], "structure": {"about": "In Å, with z along the outward normal. The atoms with lines are numbered, and the rest of the species and the slab's nearest atoms follow.", "cell_ang": [[12.576, 0.0, 0.0], [-6.288, 10.891, 0.0], [0.0, 0.0, 21.0]], "atoms": ["Si1 0.00 0.00 0.00", "N2 -0.70 3.46 0.48", "C3 -1.68 0.41 0.70", "C4 -1.96 3.74 1.11", "O5 -0.07 0.11 -1.76", "Al6 -0.67 3.31 -1.33", "O7 1.40 -0.45 -4.01", "Al8 0.24 -1.49 -2.58", "C 1.40 1.02 0.69", "H 1.57 1.94 0.15", "H 1.16 1.28 1.72", "H 2.31 0.41 0.69", "H -1.55 0.72 1.74", "H -2.29 -0.50 0.68", "H -2.19 1.21 0.18", "C 0.34 -1.74 0.58", "H 1.31 -2.13 0.27", "H -0.43 -2.45 0.28", "H 0.33 -1.66 1.67", "C 0.36 4.19 1.13", "H -2.78 3.24 0.59", "H -2.20 4.82 1.12", "H -1.98 3.40 2.16", "H 1.32 4.03 0.63", "H 0.48 3.89 2.18", "H 0.18 5.29 1.13", "O 1.80 -2.03 -2.05", "O -1.06 -2.50 -2.04", "O -0.91 4.87 -2.08", "O -1.91 2.23 -2.00", "O 0.84 2.66 -2.02", "Al 0.25 -1.42 -5.13", "Al -1.57 0.71 -2.80", "Al 1.16 1.26 -3.14", "Al 2.95 -0.92 -2.83", "O -1.15 -0.84 -4.00", "O 0.46 -2.96 -4.09", "Al 2.99 -0.93 -5.44", "O 2.53 0.63 -2.01", "O 3.23 -2.34 -4.16", "O 4.02 0.06 -4.14", "O -2.69 -0.45 -2.00", "O 1.65 -1.88 -6.32", "Al -0.68 -4.05 -2.81", "O -0.43 1.58 -4.12", "O -0.05 0.02 -6.32", "Al 2.08 -3.52 -3.11", "Al -2.47 -1.97 -3.09", "O -3.57 4.21 -1.99", "O 2.71 0.69 -6.31"]}, "run_times": ["the ground state of a slab in VASP, in PBEsol and then r²SCAN and then HSE06, with its answer to a field (162 atoms): 2,500 s on 16 vCPUs (AMD EPYC).", "a core hole of a slab in VASP, in PBEsol and then r²SCAN and then HSE06, 8 runs (162 atoms): 750 to 1,469 s each on 16 vCPUs (AMD EPYC)."]}